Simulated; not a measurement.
{"formula": "HfPdAl2", "space_group": "P4/mmm", "property": "electric field gradients and quadrupole couplings", "method": {"name": "r²SCAN", "program": "our DFT code", "known_error": "In our tests on 74 crystals, 83 quadrupole couplings of various elements lay typically 10% from the measured ones, and within 25% four times in five, though small ones can be far off."}, "notes": ["The gradients are for atoms at rest. Vzz is the tensor's principal value of largest size. A coupling is the size of eQVzz/h, for the isotope's tabulated quadrupole moment Q (Stone, IAEA, INDC(NDS)-0833, 2021).", "Spin–orbit coupling is left out, which can move the gradients at and beside Hf. In our tests it moved some heavy elements' by next to nothing, and Bi's in Bi₂Se₃ by over half.", "The gradient at Pd is what is left of large parts that cancel. In our repeats of gradients over 0.3 × 10²¹ V/m² that passed our other checks, our DFT code's and VASP's sizes differed by over a quarter at 3 of 36 sites of Pd and 12 of 55 of Pt."], "caution": "Some of these results are doubtful; see the notes after them.", "values": {"sites": {"Hf": {"Vzz_1e21_V_per_m2": 12.0, "asymmetry": 0.0, "isotope": "177Hf", "quadrupole_coupling_size_MHz": 975, "highest_NQR_line_MHz": 209}, "Pd": {"Vzz_1e21_V_per_m2": 1.3, "asymmetry": 0.0, "isotope": "105Pd", "quadrupole_coupling_size_MHz": 20.7, "highest_NQR_line_MHz": 6.21}, "Al": {"Vzz_1e21_V_per_m2": -1.12, "asymmetry": 0.0, "Vzz_axis": "along c", "isotope": "27Al", "quadrupole_coupling_size_MHz": 3.96, "highest_NQR_line_MHz": 1.19}}}, "structure": {"cell": {"a": 3.027, "c": 7.112}, "sites": [["Hf", "1a", 0, 0, 0], ["Pd", "1b", 0, 0, 0.5], ["Al", "2h", 0.5, 0.5, 0.2845]], "relaxed_in": "r²SCAN", "starting_structure": "a calculated one from the Alexandria database"}, "ground_state": {"method": "r²SCAN", "program": "our DFT code", "energy_above_hull_meV_per_atom": 53, "magnetic_order": "none"}, "notes_on_the_results": {"notes": ["By Löwdin's projections, Al's p orbital along the axis of Vzz holds 0.82 electrons, and the two across it 0.74 each on average. These counts move charge from anions to cations, so they compare only between sites with like neighbours, and to about 0.03 electron. In our tests an imbalance of under 0.2 electron followed the gradient poorly.", "At Hf and Pd, a coarser mesh of k-points may change the gradient by up to a quarter, or by 0.04 × 10²¹ V/m² where it is small."]}, "run_times": {"this_property": ["Our DFT code, r²SCAN single point with electric field gradients (4 atoms, 14,872 k-points): 16 s on 16 vCPUs (AMD EPYC).", "Our DFT code, r²SCAN single point with electric field gradients (4 atoms, 5,776 k-points): 22 s on 4 vCPUs (AMD EPYC).", "Our DFT code, r²SCAN single point (4 atoms, 3,240 k-points): 20 s on 4 vCPUs (AMD EPYC).", "Together these used 7.1 vCPU-minutes."]}}